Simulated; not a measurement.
{"formula": "NaDySe2", "space_group": "R-3m", "property": "Seebeck coefficient against doping and temperature", "of": {"carriers": "electrons"}, "method": {"name": "Boltzmann equation at a constant relaxation time, on r²SCAN's bands with spin–orbit coupling and without rVV10", "program": "VASP 6.6.1 and BoltzTraP2 26.3.1", "known_error": "In our only tests with gaps over 1 eV in r²SCAN, on three oxides and TiCoSb, whose gaps reach 2.2 eV, it fell short of all 14 measured coefficients, typically by a third."}, "notes": ["The bands are VASP's, with its own PAW files, since our DFT code can't give spin–orbit coupling with the PAW files that we made to hold 4f in the core. So their gap without the coupling can differ from the ground state's.", "BoltzTraP2 interpolated the bands from 224 k-points that symmetry leaves distinct, and misses further points near the edges by about 1 meV.", "Each mass is that of one parabolic band with as many electrons and the same conductivity or Seebeck coefficient.", "The values without an axis are for grains of all orientations side by side.", "While one sign of carrier conducts, the coefficient depends on how the relaxation time changes with energy, and not on its length. The second set of values has scattering in proportion to the density of states, which in doped crystals missed measurements by more, nearly always falling short, and sometimes had the wrong sign.", "The highest power factor is sought among the dopings of 10¹⁷ to 10²¹ per cm³ that give the coefficient the carriers' own sign, and leave the Fermi level within 0.5 eV of the gap.", "Doping only moves the Fermi level in the static crystal's bands, which is crude at 10²¹ per cm³. Phonon drag and polarons are left out, and whether the crystal can be so doped or so heated isn't calculated.", "The remaining notes are on the crystal's structure and ground state.", "Dy is calculated as trivalent, with its 4f electrons held in the core, so their moment and levels are left out. Its PAW file is pslibrary's, regenerated with an added f projector that was set by agreement with VASP.", "The gap in r²SCAN+rVV10 is usually too narrow, but the 4f levels that are left out, above all Pr's and Tb's, can really lie inside a wide gap, and make the real one narrower still."], "values": {"net_doping_per_cm3": [1e+18, 1e+19, 1e+20, 1e+21], "seebeck_coefficient_microvolt_per_K": {"300 K": [-526, -330, -149, -41], "600 K": [-618, -420, -229, -80], "900 K": [-673, -476, -281, -115]}, "seebeck_coefficient_with_scattering_by_density_of_states_microvolt_per_K": {"300 K": [-475, -280, -110, -20], "600 K": [-566, -368, -180, -43], "900 K": [-618, -420, -227, -68]}, "seebeck_coefficient_by_axis_microvolt_per_K": {"a": {"300 K": [-527, -330, -150, -43], "600 K": [-620, -422, -231, -84], "900 K": [-678, -480, -285, -121]}, "c": {"300 K": [-524, -327, -146, -35], "600 K": [-611, -413, -221, -66], "900 K": [-660, -462, -266, -91]}}, "conductivity_over_relaxation_time_1e18_per_ohm_m_s": {"300 K": [0.057, 0.57, 5.6, 49], "600 K": [0.054, 0.54, 5.3, 48], "900 K": [0.052, 0.52, 5.1, 47]}, "conductivity_over_relaxation_time_by_axis_1e18_per_ohm_m_s": {"a": {"300 K": [0.064, 0.64, 6.3, 57], "600 K": [0.062, 0.62, 6.1, 57], "900 K": [0.06, 0.6, 5.9, 56]}, "c": {"300 K": [0.042, 0.42, 4.1, 32], "600 K": [0.039, 0.39, 3.8, 31], "900 K": [0.035, 0.35, 3.5, 28]}}, "fermi_level_above_the_conduction_band_bottom_eV": {"300 K": [-0.09, -0.03, 0.05, 0.26], "600 K": [-0.24, -0.12, 0.01, 0.25], "900 K": [-0.41, -0.23, -0.04, 0.23]}, "conductivity_mass_in_electron_masses": {"300 K": [0.5, 0.5, 0.51, 0.58], "600 K": [0.52, 0.52, 0.53, 0.59], "900 K": [0.55, 0.55, 0.55, 0.61]}, "seebeck_mass_in_electron_masses": {"300 K": [1.3, 1.3, 1.3, 1.4], "600 K": [1.3, 1.3, 1.3, 1.4], "900 K": [1.3, 1.3, 1.4, 1.4]}, "highest_power_factor_over_relaxation_time_1e10_W_per_m_K2_s": {"300 K": 12, "600 K": 34, "900 K": 62}, "doping_at_that_power_factor_per_cm3": {"300 K": 1e+20, "600 K": 4e+20, "900 K": 8e+20}, "seebeck_coefficient_at_that_power_factor_microvolt_per_K": {"300 K": -131, "600 K": -132, "900 K": -131}, "gap_of_these_bands_eV": 2.06}, "structure": {"cell": {"a": 4.103, "c": 20.584}, "sites": [["Na", "3a", 0, 0, 0], ["Dy", "3b", 0, 0, 0.5], ["Se", "6c", 0, 0, 0.2442]], "relaxed_in": "r²SCAN+rVV10", "starting_structure": "a calculated one from the Materials Project"}, "ground_state": {"method": "r²SCAN+rVV10", "program": "our DFT code", "energy_above_hull_meV_per_atom": 0, "magnetic_order_without_4f_moments": "none"}, "notes_on_the_results": {"notes": ["The bands have a gap of 2.06 eV, against a gap of 2.22 eV without spin–orbit coupling. The 4f electrons of Dy are held in the core. That leaves out their moments, which would scatter the carriers, and their levels, which may lie in the gap and trap them.", "Within 0.3 eV of their bottom, the conduction bands have minima at the zone-boundary point k = (0, 0.5, 1) (3 valleys). Here k is in the reciprocal axes of the conventional cell. Valleys with a barrier of under 15 meV between them count as one."]}, "run_times": {"this_property": ["VASP, r²SCAN single point, 2 runs (4 atoms): 29 s (49 k-points, light settings) and 72 s (242 k-points) on 4 vCPUs.", "VASP, r²SCAN single point with band energies (4 atoms, 108 k-points, bands at 77 k-points): 90 s on 4 vCPUs (AMD EPYC).", "VASP, r²SCAN+SOC single point with band energies, 3 runs (4 atoms, 108 k-points): from 3.7 min (bands at 50 k-points) to 5.1 min (bands at 121 k-points) on 16 vCPUs, summing to 14 min.", "BoltzTraP2, band interpolation and Boltzmann transport (4 atoms, 4 bands, 224 irreducible k-points): 4 s on 4 vCPUs (Intel Xeon).", "BoltzTraP2, band interpolation and search for valleys (4 atoms, 4 bands, 224 irreducible k-points): 3 s on 4 vCPUs (Intel Xeon).", "Together these used 3.9 vCPU-hours."]}}